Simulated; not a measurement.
{"formula": "Ba2Au3Si", "space_group": "Pmm2", "property": "relaxed structure and formation energy", "method": {"name": "r²SCAN", "program": "dft", "known_error": "On alloys and other crystals with few anions or none in our tests, it missed measured formation enthalpies by 0.05 eV per atom and volumes by 1.5% on average. Its competing phases and elements may have used any of our builds. Put on one zero, their energies agreed within 0.13 meV per atom in nine of ten, but about one magnetic run in fifty ended in another state."}, "notes": ["A learned potential took the relaxation's first steps, and DFT finished it. No distortion of lower symmetry was looked for, except any that an order of spins or orbitals brings, so the crystal may be unstable against one.", "The values with spin–orbit coupling rest on a further run, with no atom moved. All the others leave it out.", "The hull is built from a list of measured and predicted phases of these elements, in the same method. Most of those were relaxed by a learned potential and then loosely by DFT, which in a few left the potential's cell as it was.", "In our tests the cohesive energies of 22 transition metals missed by 0.4 eV per atom on average, and a compound carries its elements' errors in proportion.", "The states at the Fermi level are averaged over about 0.1 eV.", "A label such as Ba1 counts that element's sites, in the structure's order.", "The formation energy is relative to bcc Ba, fcc Au and diamond Si."], "values": {"formation_energy_eV_per_atom": -0.718, "energy_above_hull_meV_per_atom": 46, "cohesive_energy_eV_per_atom": 3.89, "band_gap_eV": 0.0, "states_at_fermi_level_per_eV_per_atom": 0.51, "unenhanced_sommerfeld_coefficient_mJ_per_K2_per_mol_of_atoms": 1.21, "density_g_per_cm3": 8.87, "volume_Å3_per_atom": 27.87, "magnetic_order": "none", "formation_energy_with_spin_orbit_eV_per_atom": -0.722, "band_gap_with_spin_orbit_eV": 0.0, "states_at_fermi_level_with_spin_orbit_per_eV_per_atom": 0.52, "dimensions_of_bonding": 3, "is_polar": true, "nearest_neighbours_Å": {"Au–Si": 2.47, "Au–Au": 2.85, "Ba–Au": 3.35, "Ba–Si": 3.39}, "neighbours": {"Ba1": "8 Au (2 at 3.35, 4 at 3.37 and 2 at 3.50 Å) and 4 Si at 3.59 Å", "Ba2": "2 Si at 3.39 Å and 10 Au (4 at 3.48, 4 at 3.61 and 2 at 3.74 Å)", "Au1": "3 Au (2 at 2.85 and 1 at 2.88 Å) and 6 Ba (4 at 3.48 and 2 at 3.50 Å)", "Au2": "2 Si at 2.47 Å (137° apart), 1 Au at 2.88 Å and 6 Ba (2 at 3.35 and 4 at 3.61 Å)", "Au3": "1 Si at 2.51 Å, 2 Au at 2.85 Å and 6 Ba (4 at 3.37 and 2 at 3.74 Å)", "Si": "3 Au (2 at 2.47 and 1 at 2.51 Å) and 6 Ba (2 at 3.39 and 4 at 3.59 Å)"}, "lowest_mixture_of_other_formulas": [{"formula": "BaAu2", "space_group": "P6/mmm", "share_of_atoms": 0.667, "formation_energy_eV_per_atom": -0.816, "structure_is_from": "the Materials Project"}, {"formula": "Ba2AuSi3", "space_group": "Fddd", "share_of_atoms": 0.333, "formation_energy_eV_per_atom": -0.658, "structure_is_by_analogy": true}], "energy_above_that_mixture_meV_per_atom": 46}, "structure": {"cell": {"a": 4.552, "b": 4.593, "c": 7.999}, "sites": [["Ba", "1a", 0, 0, 0], ["Ba", "1b", 0, 0.5, 0.4917], ["Au", "1c", 0.5, 0, 0.3318], ["Au", "1c", 0.5, 0, 0.6923], ["Au", "1d", 0.5, 0.5, 0.1201], ["Si", "1d", 0.5, 0.5, 0.8063]], "relaxed_in": "r²SCAN", "before_relaxation": {"source": "a calculated one from the Alexandria database", "space_group": "Pmm2", "cell": {"a": 4.61, "b": 4.636, "c": 8.044}, "sites": [["Ba", "1a", 0, 0, 0], ["Ba", "1b", 0, 0.5, 0.4935], ["Au", "1c", 0.5, 0, 0.3338], ["Au", "1c", 0.5, 0, 0.6939], ["Au", "1d", 0.5, 0.5, 0.1217], ["Si", "1d", 0.5, 0.5, 0.8078]]}}, "notes_on_the_results": {"notes": ["Another structure of this formula, one from Alexandria in space group Fmmm, lies 7 meV per atom below the crystal. That structure has a formation energy of −0.725 eV per atom and 28.0 Å³ per atom, and is listed with 12 atoms in its primitive cell. On its own mesh of k-points, that structure's gap is zero in r²SCAN.", "No lower state came from starting with parallel or opposed spins."]}, "run_times": {"relaxation_and_ground_state": ["The learned potential PET-MAD, first guess at the structure, which DFT may not use (6 atoms): 15 s on 4 vCPUs (Intel Xeon).", "r²SCAN single point, 12 runs: from 11 s (6 atoms, 192 k-points, light settings) to 53 s (12 atoms, 96 k-points, spin-polarised, light settings) on 4 vCPUs (AMD EPYC), summing to 5.6 min.", "r²SCAN single point (12 atoms, 128 k-points, spin-polarised, light settings): 16 s on 16 vCPUs (AMD EPYC).", "r²SCAN relaxation (6 atoms, 216 k-points, 6 steps): 31 s on 4 vCPUs (AMD EPYC).", "r²SCAN single point with band energies (6 atoms, 280 k-points, bands at 246 k-points): 7 s on 16 vCPUs (AMD EPYC).", "r²SCAN single point with density of states (6 atoms, 128 k-points, 1,024-point k-mesh for the density of states): 23 s on 4 vCPUs (AMD EPYC).", "r²SCAN+SOC single point with density of states (6 atoms, 128 k-points, 1,024-point k-mesh for the density of states): 33 s on 16 vCPUs (AMD EPYC).", "Together these used 42 vCPU-minutes."]}}